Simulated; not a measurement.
{"material": "amorphous SiO₂/largely crystalline HfO₂ with an oxide layer of 75% W and 25% Ce", "family": "dipole layers between amorphous silica and largely crystalline hafnia", "design": {"dopant": "W", "codopant": "Ce", "share": 25}, "added_cations_1e14_per_cm2": {"Ce": 1.81, "W": 5.44}, "method": "Learned potentials made this structure. NEP89 quenched the two films, and PET-MAD relaxed them, and then, with every mass set to 25 u, melted the middle of the stack at 5000 K, held it at 3200 K for 4.5 ps, cooled it to 1400 K in 9 ps and then to 100 K, and relaxed it. r²SCAN at 500 eV (PAW, Γ point, dipole correction) then relaxed it for up to 12 steps, towards 0.12 eV/Å. Atoms tagged 0 stayed where the potentials put them, and those tagged 2 moved as one body. The undoped stacks' and crystalline oxides' values were calculated beforehand in the DFT code, with the same PAW files. A threshold shift is the vacuum step of a blank, which is the same stack with a layer of HfO₂, less this stack's.", "check_against_measurements": "This method missed its check: for six elements, differences between mean shifts were 0.32 V off, where 0.25 was allowed and predicting no change gives 0.44. That supports a large change's direction, and not its size. The other quantities are unchecked. No measured shift was compared for Ce. No measured shift was compared for W.", "limits": "There is no silicon channel, gate metal or fixed charge, and the layer was put at the interface by hand. The potentials have no explicit long-range electrostatics. PET-MAD's energies favour large dipoles more than r²SCAN's do, so it probably exaggerates differences between layers. The slab's free faces can set its gap. The melt's height is fixed by an assumed volume for each oxide, which the added thickness mostly repeats.", "note": "This is one small glass. Its step scatters from glass to glass by 0.6 to 1.2 V, depending on the layer, so only the mean of many is a prediction. A state's shares are as the DFT code divides it among the atoms, and another division would give other shares.", "zero_of_the_shifts": "The blank only adds HfO₂ to HfO₂, which should shift nothing, yet its vacuum step lies 0.26 ± 0.05 V from that of the stack with no layer, for an unknown cause. So the zero of these shifts is unsure by about that much, and those from the blank were mostly more negative than the measured ones.", "threshold_shift_of_all_cells_V": {"mean": -0.38, "standard_error": 0.066, "cells": 123, "mean_from_the_stack_with_no_layer": -0.108}, "r2SCAN": {"vacuum_step_hafnia_less_silica_eV": -1.344, "slab_gap_eV": 1.431, "highest_filled_state_shares": {"O": 0.95, "Si": 0.0, "Hf": 0.05, "Ce": 0.0, "W": 0.0}, "lowest_empty_state_shares": {"O": 0.06, "Si": 0.0, "Hf": 0.01, "Ce": 0.94, "W": 0.0}, "threshold_shift_V": -0.038, "largest_force_left_eV_per_angstrom": 1.401, "dopants": {"Ce": {"effective_coordination_number": 5.81, "oxygen_bond_angstrom": 2.266, "share_of_its_oxygens_on_Si": 0.07, "share_of_its_oxygens_on_Hf": 0.57}, "W": {"effective_coordination_number": 4.14, "oxygen_bond_angstrom": 1.81, "share_of_its_oxygens_on_Si": 0.04, "share_of_its_oxygens_on_Hf": 0.65}}, "Si_O_Si_bridges": 46, "oxygens_on_one_Si": 4, "O_O_bonds": 0}, "structure_from_the_learned_potentials": {"cell_angstrom": [10.5, 10.5, 31.0], "elements": "O O O O O O O O Si O Si O O O Si O Si O O Si O Si O O Si Si Si O O O Si O O O Si O Si O O O Si O O O O O O O O Si Si Si Si O Si O O O O Si O O Si O Si O Si O O O Si Si Hf O O Hf Hf O O O O Hf O O O O O Hf O Hf O O O O Hf O O Hf O Hf O Hf O O O O O O Hf O O O O Hf Hf Hf O Hf O O Hf O O O Hf O Hf O O O Hf Hf O O Hf O Hf O O O Hf O Hf O O Ce W O O W O O O O W O O O O O O W O O W Ce O W O O O O O O", "tags": "001010101101101100101000000111100101010101101000101000101111001110101011212122221212212111121121211212122211222212112122112122122122112111121211111111111111111111111111111111", "positions_angstrom": [[5.346, 7.885, 5.813], [6.791, 5.822, 6.214], [5.912, 0.252, 10.229], [0.037, 2.566, 7.029], [6.38, 6.45, 12.318], [3.437, 4.273, 8.448], [8.751, 5.268, 12.419], [1.665, 0.792, 6.061], [3.649, 8.946, 11.464], [7.456, 2.199, 10.641], [1.586, 2.216, 6.823], [7.289, 5.068, 10.229], [0.026, 8.863, 11.066], [2.336, 8.826, 7.56], [7.428, 0.745, 9.862], [1.704, 3.214, 10.292], [7.77, 0.373, 6.662], [4.191, 5.452, 6.19], [6.533, 3.9, 12.484], [1.474, 7.513, 8.036], [5.569, 1.588, 12.374], [8.383, 5.905, 6.483], [7.542, 0.557, 8.258], [5.347, 9.317, 8.01], [9.937, 8.491, 6.273], [5.214, 8.133, 9.124], [2.143, 9.734, 6.198], [0.232, 3.567, 12.351], [4.903, 8.576, 12.402], [3.879, 8.338, 9.981], [9.922, 10.28, 11.582], [5.153, 6.782, 8.209], [8.458, 3.424, 8.349], [2.66, 2.324, 12.508], [2.932, 2.97, 9.263], [3.564, 0.06, 11.37], [5.375, 6.476, 6.612], [7.462, 8.776, 12.718], [8.534, 5.994, 8.108], [2.314, 8.244, 12.0], [9.028, 3.075, 6.851], [8.024, 9.367, 15.356], [9.878, 4.796, 10.105], [8.937, 9.77, 6.363], [0.609, 6.284, 11.881], [9.098, 7.178, 5.737], [3.725, 9.862, 5.758], [1.899, 6.135, 7.256], [8.647, 10.465, 10.597], [8.52, 4.809, 9.219], [6.322, 8.004, 11.893], [2.922, 4.879, 7.017], [5.168, 9.394, 6.381], [10.449, 7.977, 7.728], [8.567, 9.005, 13.891], [0.84, 8.941, 5.494], [6.417, 8.064, 10.251], [0.439, 1.07, 11.51], [9.57, 10.077, 13.171], [1.304, 2.455, 11.672], [6.382, 10.398, 5.948], [2.355, 1.893, 8.21], [1.088, 7.648, 11.125], [4.186, 2.3, 10.073], [7.024, 2.377, 12.23], [8.192, 1.866, 6.154], [4.757, 1.105, 11.018], [2.261, 3.598, 6.226], [1.51, 7.223, 9.624], [8.988, 4.465, 5.999], [10.173, 4.991, 11.681], [7.22, 5.188, 11.844], [3.861, 2.451, 25.08], [8.315, 2.069, 13.148], [2.572, 4.204, 25.45], [5.361, 4.088, 20.398], [1.196, 4.203, 23.981], [0.074, 9.454, 23.684], [7.854, 5.947, 23.49], [7.848, 9.448, 23.489], [6.704, 5.668, 19.711], [3.858, 9.451, 25.081], [7.252, 1.065, 17.358], [5.327, 5.952, 23.683], [5.012, 7.702, 25.502], [1.871, 0.352, 17.448], [2.6, 9.452, 23.498], [0.393, 4.359, 18.978], [1.384, 4.231, 21.891], [7.928, 6.024, 21.371], [8.148, 3.122, 15.581], [7.818, 7.7, 25.442], [6.371, 0.39, 21.834], [1.387, 5.983, 19.812], [1.195, 7.704, 23.982], [9.408, 4.315, 17.64], [2.567, 0.702, 25.452], [2.561, 9.38, 21.275], [1.359, 7.608, 21.858], [3.864, 5.951, 25.078], [1.827, 0.743, 21.776], [6.447, 4.203, 23.976], [4.175, 9.914, 20.255], [10.258, 7.704, 25.506], [5.014, 4.202, 25.503], [2.57, 7.704, 25.454], [9.694, 2.639, 19.717], [6.525, 4.542, 21.91], [9.106, 9.451, 25.073], [2.604, 5.955, 23.497], [0.076, 2.454, 23.684], [5.322, 9.454, 23.686], [3.911, 4.232, 21.779], [9.108, 2.453, 25.074], [7.814, 9.462, 21.402], [7.521, 9.39, 17.35], [5.01, 0.703, 25.505], [2.523, 2.62, 21.296], [7.817, 0.704, 25.438], [10.257, 0.703, 25.502], [9.796, 2.666, 14.438], [9.023, 0.755, 21.546], [7.82, 4.205, 25.451], [1.234, 9.19, 19.816], [6.44, 0.704, 23.973], [7.85, 2.461, 23.49], [7.941, 5.583, 18.048], [0.079, 5.955, 23.689], [10.261, 4.201, 25.504], [7.735, 5.799, 15.823], [1.193, 0.703, 23.98], [9.108, 5.951, 25.076], [7.296, 7.518, 17.922], [9.568, 9.611, 17.855], [6.442, 7.703, 23.972], [9.984, 6.851, 16.802], [2.752, 5.827, 21.351], [9.293, 5.935, 19.647], [6.708, 7.708, 21.776], [2.602, 2.45, 23.498], [0.242, 7.578, 20.16], [5.324, 2.454, 23.685], [5.573, 0.711, 20.006], [3.085, 4.688, 14.903], [10.195, 4.678, 14.783], [3.26, 2.336, 14.578], [3.219, 4.897, 16.669], [1.762, 3.053, 19.53], [1.247, 2.256, 14.7], [0.282, 10.39, 16.73], [4.075, 5.462, 19.607], [7.024, 2.502, 20.242], [9.865, 1.227, 15.938], [9.033, 4.138, 21.718], [9.373, 6.193, 15.324], [3.729, 3.262, 17.0], [3.25, 8.613, 17.915], [7.07, 9.806, 19.481], [9.15, 7.911, 21.284], [5.502, 9.309, 16.972], [4.426, 6.171, 17.102], [3.846, 10.147, 17.131], [6.52, 3.937, 17.759], [3.572, 0.163, 15.434], [8.634, 2.487, 21.105], [4.87, 7.424, 19.043], [0.664, 9.254, 15.519], [6.8, 2.593, 16.564], [3.75, 7.574, 20.954], [9.34, 7.532, 14.057], [4.606, 0.95, 18.083], [1.575, 5.008, 17.376], [4.391, 2.274, 20.408], [5.557, 2.349, 15.347]]}, "structure_after_r2SCAN": {"cell_angstrom": [10.5, 10.5, 31.0], "elements": "O O O O O O O O Si O Si O O O Si O Si O O Si O Si O O Si Si Si O O O Si O O O Si O Si O O O Si O O O O O O O O Si Si Si Si O Si O O O O Si O O Si O Si O Si O O O Si Si Hf O O Hf Hf O O O O Hf O O O O O Hf O Hf O O O O Hf O O Hf O Hf O Hf O O O O O O Hf O O O O Hf Hf Hf O Hf O O Hf O O O Hf O Hf O O O Hf Hf O O Hf O Hf O O O Hf O Hf O O Ce W O O W O O O O W O O O O O O W O O W Ce O W O O O O O O", "tags": "001010101101101100101000000111100101010101101000101000101111001110101011212122221212212111121121211212122211222212112122112122122122112111121211111111111111111111111111111111", "positions_angstrom": [[5.346, 7.885, 5.813], [6.791, 5.822, 6.214], [5.857, 0.235, 10.185], [0.037, 2.566, 7.029], [6.204, 6.445, 12.236], [3.437, 4.273, 8.448], [8.606, 5.343, 12.349], [1.665, 0.792, 6.061], [3.612, 8.976, 11.444], [7.362, 2.229, 10.565], [1.586, 2.216, 6.823], [7.239, 5.066, 10.16], [0.036, 8.977, 11.048], [2.336, 8.826, 7.56], [7.372, 0.75, 9.846], [1.684, 3.231, 10.274], [7.77, 0.373, 6.662], [4.191, 5.452, 6.19], [6.384, 3.919, 12.371], [1.474, 7.513, 8.036], [5.522, 1.544, 12.325], [8.383, 5.905, 6.483], [7.542, 0.557, 8.258], [5.347, 9.317, 8.01], [9.937, 8.491, 6.273], [5.214, 8.133, 9.124], [2.143, 9.734, 6.198], [0.118, 3.714, 12.316], [4.894, 8.67, 12.369], [3.876, 8.336, 9.977], [9.872, 10.36, 11.579], [5.153, 6.782, 8.209], [8.458, 3.424, 8.349], [2.429, 2.515, 12.626], [2.932, 2.97, 9.263], [3.479, 0.086, 11.318], [5.375, 6.476, 6.612], [7.502, 8.678, 12.625], [8.534, 5.994, 8.108], [2.297, 8.25, 11.996], [9.028, 3.075, 6.851], [7.515, 9.691, 15.09], [9.864, 4.86, 10.094], [8.937, 9.77, 6.363], [0.473, 6.412, 11.891], [9.098, 7.178, 5.737], [3.725, 9.862, 5.758], [1.899, 6.135, 7.256], [8.587, 10.506, 10.606], [8.52, 4.809, 9.219], [6.272, 8.01, 11.854], [2.922, 4.879, 7.017], [5.168, 9.394, 6.381], [10.449, 7.977, 7.728], [8.426, 9.144, 13.869], [0.84, 8.941, 5.494], [6.423, 8.08, 10.223], [0.343, 1.172, 11.476], [9.48, 10.15, 13.155], [1.154, 2.572, 11.664], [6.382, 10.398, 5.948], [2.355, 1.893, 8.21], [1.043, 7.722, 11.119], [4.172, 2.321, 10.085], [6.894, 2.406, 12.134], [8.192, 1.866, 6.154], [4.71, 1.085, 10.987], [2.261, 3.598, 6.226], [1.482, 7.255, 9.631], [8.988, 4.465, 5.999], [10.058, 5.111, 11.677], [7.09, 5.211, 11.764], [2.119, 3.125, 24.416], [8.153, 2.122, 13.096], [0.83, 4.878, 24.786], [3.654, 4.747, 19.75], [-0.547, 4.877, 23.316], [-1.669, 10.127, 23.019], [6.111, 6.62, 22.825], [6.105, 10.122, 22.824], [5.124, 6.292, 19.111], [2.115, 10.125, 24.416], [6.475, 1.539, 17.04], [3.584, 6.626, 23.018], [3.269, 8.375, 24.837], [1.202, 1.038, 17.259], [0.857, 10.125, 22.833], [-1.005, 4.989, 18.679], [-0.353, 4.857, 21.034], [6.337, 6.67, 20.77], [7.32, 3.494, 15.208], [6.075, 8.374, 24.777], [4.805, 1.096, 21.234], [-0.197, 6.783, 19.217], [-0.548, 8.378, 23.317], [8.282, 5.106, 17.086], [0.824, 1.375, 24.787], [0.954, 10.021, 20.647], [-0.36, 8.428, 21.118], [2.121, 6.625, 24.414], [0.141, 1.368, 21.102], [4.704, 4.876, 23.311], [2.656, 10.522, 19.688], [8.516, 8.378, 24.841], [3.271, 4.876, 24.838], [0.827, 8.378, 24.789], [8.043, 3.446, 19.246], [4.8, 5.213, 21.257], [7.364, 10.125, 24.408], [0.861, 6.629, 22.832], [-1.667, 3.127, 23.02], [3.58, 10.127, 23.021], [2.19, 4.882, 21.106], [7.366, 3.126, 24.409], [6.304, 10.185, 20.764], [6.588, 9.921, 16.833], [3.267, 1.376, 24.84], [0.904, 3.224, 20.659], [6.074, 1.378, 24.773], [8.514, 1.376, 24.837], [9.203, 2.971, 14.558], [7.445, 1.445, 20.961], [6.077, 4.878, 24.786], [-0.017, 9.795, 18.884], [4.697, 1.377, 23.308], [6.108, 3.134, 22.825], [6.542, 6.255, 17.566], [-1.664, 6.628, 23.024], [8.518, 4.874, 24.839], [7.054, 6.449, 15.44], [-0.55, 1.377, 23.315], [7.365, 6.624, 24.411], [6.136, 8.158, 17.562], [8.343, 10.091, 17.939], [4.7, 8.377, 23.307], [8.913, 7.542, 17.142], [1.093, 6.6, 20.738], [7.726, 6.395, 19.238], [5.047, 8.374, 21.058], [0.859, 3.123, 22.834], [-1.467, 8.348, 19.127], [3.581, 3.127, 23.02], [3.992, 1.38, 19.438], [2.363, 5.252, 14.923], [9.555, 4.977, 14.848], [2.547, 2.997, 14.662], [2.264, 5.698, 16.676], [0.211, 3.531, 18.852], [0.62, 2.541, 14.793], [-0.495, 10.843, 17.109], [2.474, 6.295, 19.074], [5.404, 3.2, 19.704], [9.144, 1.677, 16.18], [7.332, 4.831, 21.312], [8.832, 6.457, 15.634], [2.85, 4.148, 17.291], [2.429, 9.188, 17.322], [5.407, 10.327, 18.943], [7.517, 8.613, 20.451], [4.664, 10.039, 16.119], [3.549, 6.937, 16.89], [3.005, 10.667, 16.458], [5.535, 4.464, 17.184], [2.502, 0.567, 14.848], [6.984, 3.204, 20.624], [3.676, 8.266, 19.001], [-0.201, 9.698, 15.903], [5.969, 3.015, 16.203], [2.238, 8.282, 20.718], [9.261, 7.779, 14.375], [3.738, 1.598, 17.343], [0.426, 5.802, 16.945], [2.749, 2.889, 19.806], [4.75, 2.715, 14.977]]}, "run_times": ["melt and quench of 2 cells with the learned potential PET-MAD, 64 runs (174 atoms): 2,205 to 5,605 s each on 4 vCPUs (AMD EPYC, Intel Xeon).", "r²SCAN relaxation, 128 runs (174 atoms): 479 to 16,549 s each on 16 vCPUs (AMD EPYC, Intel Xeon).", "HSE06 single point, 4 runs (174 atoms): 662 to 1,140 s each on 16 vCPUs (AMD EPYC, Intel Xeon)."]}